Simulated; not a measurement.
{"material": "amorphous Zn₅₄Ga₄₆ oxide", "nominal_atomic_percent": {"Ga": 20.63, "O": 55.16, "Zn": 24.22}, "how_its_cells_were_made": "The learned potential PET-MAD-S 1.6 cooled 6 melts of about 97 atoms (starting temperature 2800 to 3300 K) at 63 to 180 K/ps, with its pressure corrected to DFT's, to 45% of their starting temperature, and then to 300 K in a few ps. VASP, in r²SCAN+rVV10 without spin, then relaxed each glass's atoms and volume at 0 K. Springs kept the hot anions from pairing. So fast a quench leaves more disorder than a real glass has, and the composition may really crystallise or unmix.", "cells": 6, "density": {"method": "The volume that VASP's r²SCAN+rVV10 gave after the learned potential's quench.", "known_error": "It was 4% from the measured density (root mean square) in 45 oxide glasses and dense films.", "g_per_cm3": 5.3}, "thermal_conductivity": {"method": "Calculated by the harmonic theory of Allen and Feldman, in r²SCAN+rVV10 without spin, by our plane-wave PAW DFT code. That relaxed each cell's atoms again at its volume, to 0.003 eV/Å, and found its force constants by perturbation theory, at 500 eV and Γ. They were interpolated to 4×4×4 wavevectors, with the long-ranged forces of the Born charges. A mode's diffusivity sums its couplings to the others by the heat flux, and we gave that sum's delta function a Gaussian's standard deviation of 0.99 to 1 meV, which is four spacings of the lower half of the modes. The modes have Bose–Einstein statistics, and the structure is frozen at every temperature. Anharmonicity, the long free paths of sound waves, any electrons' heat and a film's interfaces are left out.", "known_error": "It usually reads low, and it failed its check on films. For about 55 bulk oxide glasses at room temperature, it gave a median 0.8 of the measured value, and 0.65 to 1.1 for eight in ten. About a quarter of those were measured as diffusivities, which we multiplied by our own heat capacities. For 19 oxide and nitride films the median was 0.8 too, but that range was 0.5 to 1.6, and it predicted the changes between one laboratory's films no better than assuming none. In–Zn and In–Ga–Zn oxides read 0.45 to 0.75, and no oxide of Hf or Zr could be checked. Other temperatures are nearly unchecked, and the cold values can be much lower still, as Si₃N₄'s was at 100 K.", "numerical_tests": "In tests on three to fourteen oxide cells each, other k-points, a higher cutoff or HSE06 moved the value at 300 K by under 2%. Twice the atoms moved Al₂O₃'s by 2%, and SiO₂'s by −1 ± 8%. VASP's force constants, with our own sum, agreed within 3% in two cells.", "at_300_k_w_per_m_k": 0.772, "its_standard_error_over_the_cells": 0.009, "by_cell_at_300_k_w_per_m_k": {"1": 0.741, "2": 0.793, "3": 0.789, "4": 0.79, "5": 0.77, "6": 0.75}, "thermal_diffusivity_at_300_k_mm2_per_s": 0.295, "by_temperature_w_per_m_k": {"100 K": 0.465, "150 K": 0.594, "200 K": 0.677, "250 K": 0.733, "300 K": 0.772, "400 K": 0.819, "500 K": 0.845, "600 K": 0.861}}, "minimum_thermal_conductivity": {"method": "Cahill and Pohl's formula, for comparison, with the speeds of sound from Voigt's averages of VASP's r²SCAN+rVV10 elastic constants. For those a learned potential proposed how the ions follow a strain.", "known_error": "For about 75 oxides and nitrides, the value at 300 K was a median 1.0 times the measured one, and 0.7 to 1.6 for eight in ten. Such cells' Young's moduli average about a fifth under the measured ones, so the speeds are probably a tenth low.", "longitudinal_and_transverse_speeds_km_per_s": [5.14, 2.64], "at_300_k_w_per_m_k": 0.97, "at_high_temperature_w_per_m_k": 1.1}, "thermodynamics": {"method": "Our harmonic sums over the same r²SCAN+rVV10 modes of our DFT code, at constant volume.", "known_error": "They weren't checked against measurements. They leave out anharmonicity, expansion, the glass transition and the configurational entropy.", "heat_capacity_j_per_g_k": {"100 K": 0.226, "150 K": 0.323, "200 K": 0.397, "250 K": 0.453, "300 K": 0.493, "400 K": 0.545, "500 K": 0.575, "600 K": 0.593}, "vibrational_entropy_at_300_k_j_per_k_and_mole_of_atoms": 21.6, "zero_point_energy_mev_per_atom": 64.5}, "vibrations": {"method": "Our sums over the same harmonic r²SCAN+rVV10 modes and Allen–Feldman diffusivities of our DFT code, with the cells pooled. A participation ratio is 1 where all atoms share a mode's energy equally.", "known_error": "They weren't checked against measurements. In four cells of various glasses, VASP's wavenumbers agreed within about 5 cm⁻¹ (root mean square). So small a cell describes the lowest band poorly, and overstates a localised mode's participation ratio.", "columns": ["per cent of the modes", "their mean diffusivity in mm²/s", "per cent of the conductivity at 300 K", "their mean participation ratio at Γ", "per cent of the infrared intensity at Γ, by the Born charges of every cell"], "by_wavenumber_per_cm": {"0 to 50": [1.6, 0.867, 6.1, 0.15, 0.1], "50 to 100": [9.6, 0.438, 18.2, 0.31, 1.0], "100 to 150": [12.8, 0.41, 22.4, 0.37, 2.4], "150 to 200": [10.2, 0.369, 15.6, 0.4, 3.7], "200 to 250": [8.3, 0.305, 10.1, 0.4, 4.0], "250 to 300": [7.5, 0.237, 6.8, 0.39, 5.6], "300 to 350": [6.7, 0.188, 4.5, 0.33, 7.0], "350 to 400": [5.1, 0.145, 2.5, 0.25, 8.1], "400 to 450": [4.2, 0.152, 2.0, 0.16, 12.9], "450 to 500": [5.2, 0.173, 2.6, 0.17, 12.9], "500 to 550": [5.4, 0.171, 2.5, 0.19, 12.7], "550 to 600": [5.9, 0.172, 2.4, 0.2, 10.4], "600 to 650": [5.9, 0.163, 2.1, 0.19, 7.0], "650 to 700": [4.8, 0.137, 1.3, 0.15, 5.8], "700 to 750": [3.9, 0.105, 0.7, 0.11, 3.7], "750 to 800": [2.2, 0.054, 0.2, 0.05, 2.0], "800 to 850": [0.5, 0.011, 0.0, 0.02, 0.5], "850 to 900": [0.1, 0.003, 0.0, 0.02, 0.1]}}, "dielectric_response": {"method": "Perturbation theory in r²SCAN+rVV10 by our DFT code, on a shifted 2×2×2 mesh, with the ions' part from the harmonic modes at Γ. One soft mode can dominate that part in a cell, so these are medians over every cell.", "known_error": "These weren't themselves checked against measurements. In 356 oxide cells both constants were a median 2% above those of a method in VASP, whose static constant erred by about 25% against measured oxides. That one was 1.6 to 1.8 times too high for five of nine films with much La or Zr, and only 0.4 to 0.6 of the four highest measured constants, those of Nb₂O₅, SrTa₂O₆, LaLuO₃ and a bismuth borate.", "electronic_dielectric_constant": 3.78, "static_dielectric_constant": 11.6, "mean_born_charges_e": {"Ga": 2.86, "O": -1.98, "Zn": 2.08}}, "notes_on_the_results": {"remarks": ["1 of the 6 melts showed Bragg peaks at first, and ended amorphous only when cooled again, faster."]}, "run_times": ["r²SCAN+rVV10 relaxation, perturbation theory with a field and Allen–Feldman sums in our DFT code, 6 runs (96 to 98 atoms): 553 to 803 s each on 16 vCPUs (AMD EPYC)."]}